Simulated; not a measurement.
{"formula": "NiGa(BO3)2", "space_group": "P-1", "property": "orbital make-up of the electronic states", "method": {"name": "r²SCAN+U (U = 2.4 eV on Ni), with Löwdin's projections of the states", "program": "our DFT code", "known_error": "In our tests on eleven compounds of Cr to Ni, VASP's U, which acts on other orbitals than our DFT code's, gave the d states 1 to 9 points more of the valence edge, in one made the lowest empty state another band's, and moved the d states' centre up by up to 0.4 eV and the anion's p down by up to 0.6 in the five where those were compared, while another choice of orbitals often changes a share by 10 to 60% of itself."}, "notes": ["Our DFT code projects the states on free atoms' orbitals, made orthogonal by Löwdin's method, and our own script averages over energy, so counts and shares are approximate.", "A shell's centre is the mean energy of the middle 80% of its filled states, over all its element's atoms, and its marks are the means around their 10% and 90% points. Its count includes its share of the bonds, so a formally empty shell has one too.", "What a shell has below the lowest energy that is counted, as in the 2s bands of N, O and F, is left out, so its count can be short.", "Energies are from the valence-band top, and states are counted down to −12 eV, or −17 for Ga 4s. A shell may have gaps between its marks, so its centre is a mean and needn't be a level. Weight in a distant band can pull a mark far out, and the centre too.", "The U lowers the filled states of the shell that it acts on and raises the empty ones, so these figures depend on its size.", "The shares of the highest filled and the lowest empty state are means over any states that are degenerate with them. Those within 0.3 eV can differ, since a flatter band nearby can outweigh that state.", "The rest of the states lies in shells that aren't named, such as most elements' outer s, or in no orbital, as between the atoms. Most metals' empty p shells aren't projected on, so their neighbours' counts and shares take in part of that weight.", "The remaining notes are on the crystal's structure and ground state.", "In our tests on oxides, the gap in r²SCAN with a U missed measured ones by 0.5 eV on average, and was about as often too wide as too narrow.", "r²SCAN+U can choose the wrong magnetic order, or give one to a crystal that really has none.", "With a U, an order of the d orbitals can distort a crystal far more than it really does."], "caution": "The crystal's structure or ground state is in some doubt; see the notes after the results.", "values": {"filled_shells": {"Ni 3d": {"electrons_per_atom": 8.0, "centre_eV": -3.33, "lower_mark_eV": -5.8, "upper_mark_eV": -1.3}, "Ga 4s": {"electrons_per_atom": 0.5, "centre_eV": -6.86, "lower_mark_eV": -7.8, "upper_mark_eV": -3.5}, "Ga 4p": {"electrons_per_atom": 0.8, "centre_eV": -4.83, "lower_mark_eV": -6.9, "upper_mark_eV": -2.1}, "B 2p": {"electrons_per_atom": 1.0, "centre_eV": -4.94, "lower_mark_eV": -6.8, "upper_mark_eV": -2.0}, "O 2p": {"electrons_per_atom": 4.9, "centre_eV": -3.38, "lower_mark_eV": -6.7, "upper_mark_eV": -0.7}}, "shares_within_0.3_eV_of_the_valence_band_top_percent": {"O 2p": 86, "Ni 3d": 11, "B 2p": 1, "the rest": 2}, "shares_within_0.3_eV_of_the_conduction_band_bottom_percent": {"O 2p": 55, "Ni 3d": 38, "B 2p": 1, "Ga 4p": 1, "the rest": 5}, "shares_of_the_highest_filled_state_percent": {"O 2p": 89, "Ni 3d": 9, "B 2p": 1, "the rest": 2}, "shares_of_the_lowest_empty_state_percent": {"O 2p": 50, "Ni 3d": 41, "Ga 4p": 1, "Ga 4s": 1, "B 2p": 1, "the rest": 6}}, "structure": {"cell": {"a": 4.498, "b": 4.539, "c": 5.34, "alpha": 89.67, "beta": 65.57, "gamma": 61.73}, "sites": [["Ni", "1a", 0, 0, 0], ["Ga", "1g", 0, 0.5, 0.5], ["B", "2i", 0.4901, 0.7566, 0.2446], ["O", "2i", 0.1947, 0.0555, 0.2426], ["O", "2i", 0.2045, 0.2399, 0.7551], ["O", "2i", 0.4808, 0.4617, 0.2578]], "relaxed_in": "r²SCAN+U (U = 2.4 eV on Ni)", "starting_structure": "a calculated one from the Alexandria database"}, "ground_state": {"method": "r²SCAN+U", "program": "our DFT code", "energy_above_hull_meV_per_atom": 60, "magnetic_order": "antiferromagnetic"}, "notes_on_the_results": {"notes": ["The remaining notes are on the crystal's structure and ground state.", "The crystal's relaxation began in space group R-3 with 10 atoms in the primitive cell, and didn't keep that symmetry.", "The electrons with a U may settle in several states, and this is the lowest that a search found in this cell."]}, "run_times": {"this_property": ["Our DFT code, r²SCAN+U single point with density of states (20 atoms, 168 k-points, 1,248-point k-mesh for the density of states, spin-polarised): 2.8 min on 16 vCPUs (AMD EPYC)."]}}